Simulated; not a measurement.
{"title": "Electromigration barriers: the Si vacancy on TiSi(010)", "crystal": {"formula": "TiSi", "structure": "FeB type", "space group": "Pnma (62)", "r²SCAN conventional cell's edges in Å, and its angles": [6.506, 3.631, 4.99, 90.0, 90.0, 90.0]}, "face": "An ideal cut, bare and relaxed, with no search for a reconstruction or segregation. It has Si and Ti outermost.", "method": "Plane-wave PAW DFT, in a periodic slab of 96 atoms, 9.2 Å thick, with its lowest layers held, about 15 Å of vacuum and a dipole correction, at the perfect crystal's lattice at 0 K, with no spin–orbit coupling or zero-point energy. The learned potential PET-MAD proposed the starting structures, and gives none of the values. Structures and vibrations are r²SCAN's, without spin, with 0.25 eV of Gaussian smearing and k-points about 0.24 Å⁻¹ apart. Energies are single points on an interpolated mesh that is twice as fine, extrapolated from 0.15 eV of smearing to none, each with a search for lower electronic and magnetic states at 0.26 Å⁻¹. PBEsol and RPBE take those structures, scaled to their own volumes of the crystal. The smooth cutoff's middle is 360 eV in r²SCAN and 360 eV in the others.", "lab_check": "This method missed its lab check. The main method differed from 11 measured barriers of a metal's own adatom, on faces of Al, Cu, Ir, Rh and W, by 22% on average (9 too high), and gave no value for 1 more. Our limit for passing is 20%. Vacancies, formation energies and compounds' faces are unchecked.", "our_tests": "In r²SCAN, on pure metals, larger slabs moved 47 defects' easiest barriers on average by 5% of their mean size (0.29 eV at most, and 8 by over 10%), their formation energies by 10% (0.22 eV, and 22), and 39 activation energies by 4% (0.28 eV, and 7). Denser k-points moved barriers and activation energies by under 1% on average, and δD's prefactor by up to twofold. Compounds' faces weren't tested so. A search can miss a lower form or route. ", "about": "As this defect travels it carries 1 Si atom the other way. A migration barrier is the highest saddle of the lowest route found on which the defect advances without end, over the lowest form that has the same atoms, which needn't lie on that route. How much it carries depends on its number too, so the activation energy adds its formation energy, with atoms taken from or given to the bulk. That is an effective energy at 300 °C, with the chemical potentials that the bulk's single defects set at the exact composition. δD is its number per area in equilibrium, with its vibrations' entropy, times its diffusion coefficient and an atom's volume, on a terrace with no steps or thermal expansion. Neither δD nor the activation energy is given where it forms for under 0.15 eV in this slab, since a face with so cheap a defect wouldn't stay as it was cut. Rates are from classical harmonic transition-state theory, with the forms in equilibrium with each other, and are poor for barriers under about 0.15 eV. All methods use r²SCAN's vibrations of all the free atoms, in which any mode under 1.0 THz counts as that, but for a saddle's unstable one. Diffusion is that of a walk on the listed hops. A hop with no prefactor of its own takes that of r²SCAN's limiting one, and a form with no vibrations of its own takes the entropy of r²SCAN's lowest. The walk's count of parallel paths can be threefold off. The temperatures stand for a working chip, an accelerated test and the hottest step in making its wiring, at zero pressure. The current's force isn't calculated here. Lengths are in Å, volumes in Å³, charges in e and moments in μB. Bader charges are rough, and are left out where the program found their basins unstable.", "search": {"about": "The potential tried hops of near atoms of either element into an empty site, and of two in a chain where one alone fell back. The defect had to stay within about 5 Å across, with at most three further misplaced atoms or empty sites, and no deeper than 1.6 Å. That width left out its displaced neighbours. A second search, from another seed, went on from the first. It sought no saddle over 7 eV. r²SCAN screened the likely hops by single points, and refined the lowest routes by climbing-image elastic bands.", "on the potential": {"forms": 33, "elastic bands": 118}, "in r²SCAN": {"single points": 22, "relaxations": 3, "elastic bands": 5}}, "supercell": [[9.9791, -6.5063, 0.0], [9.9791, 6.5063, 0.0], [0.0, 0.0, 24.0]], "top layers of the clean face, in r²SCAN": {"Si": {"mean Bader charge": -1.13, "mean moment": 0.0}, "Ti": {"mean Bader charge": 1.23, "mean moment": 0.0}}, "forms, with energies over each method's lowest": [{"form": 1, "energy, eV": {"r²SCAN": 0.0, "PBEsol": 0.0, "RPBE": 0.0}, "in r²SCAN": {"parts": [{"part": "Si vacancy", "site's depth under the top": 0.0, "neighbours": {"Si": "1 at 2.21", "Ti": "2 at 2.68, 1 at 2.70, 2 at 2.75"}, "neighbours in the perfect cell": {"Si": "1 at 2.37", "Ti": "3 at 2.64, 2 at 2.68"}, "neighbours' mean Bader charges": {"Si": -1.62, "Ti": 1.15}}], "structure": {"elements, in order": "Si24Ti24Si23Ti24", "positions": [[14.2464, -2.967, 6.5], [3.2169, 0.2862, 6.5], [10.7012, -3.5393, 8.3157], [11.7516, -0.2862, 8.3157], [14.2464, -2.967, 10.1314], [3.2169, 0.2862, 10.1314], [9.2569, 3.5393, 6.5], [8.2065, 0.2862, 6.5], [5.7117, 2.967, 8.3157], [16.7412, -0.2862, 8.3157], [9.2569, 3.5393, 10.1314], [8.2065, 0.2862, 10.1314], [14.2464, 3.5393, 6.5], [13.196, 0.2862, 6.5], [10.7012, 2.967, 8.3157], [1.7726, -0.2862, 8.3157], [14.2464, 3.5393, 10.1314], [13.196, 0.2862, 10.1314], [9.2569, -2.967, 6.5], [18.1855, 0.2862, 6.5], [5.7117, -3.5393, 8.3157], [6.7621, -0.2862, 8.3157], [9.2569, -2.967, 10.1314], [18.1855, 0.2862, 10.1314], [11.8336, -2.1087, 6.5], [10.6193, -5.3618, 6.5], [13.1141, -4.3977, 8.3157], [14.3284, -1.1445, 8.3157], [11.8336, -2.1087, 10.1314], [10.6193, -5.3618, 10.1314], [6.8441, 4.3976, 6.5], [5.6298, 1.1445, 6.5], [8.1245, 2.1086, 8.3157], [9.3388, 5.3618, 8.3157], [6.8441, 4.3976, 10.1314], [5.6298, 1.1445, 10.1314], [11.8336, 4.3976, 6.5], [10.6193, 1.1445, 6.5], [13.1141, 2.1086, 8.3157], [4.3493, -1.1445, 8.3157], [11.8336, 4.3976, 10.1314], [10.6193, 1.1445, 10.1314], [6.8441, -2.1087, 6.5], [15.6088, 1.1445, 6.5], [8.1245, -4.3977, 8.3157], [9.3388, -1.1445, 8.3157], [6.8441, -2.1087, 10.1314], [15.6088, 1.1445, 10.1314], [10.6869, -3.536, 11.9586], [11.7431, -0.2871, 11.9473], [14.2941, -2.96, 13.7108], [3.205, 0.2854, 13.7401], [11.9336, -0.3487, 15.6869], [5.7289, 2.9647, 11.9352], [16.7402, -0.279, 11.9479], [9.2713, 3.5339, 13.7466], [8.1789, 0.2869, 13.7246], [5.5434, 2.9881, 15.6654], [16.9049, -0.2766, 15.6799], [10.7098, 2.9694, 11.9577], [1.7662, -0.29, 11.9473], [14.2427, 3.5407, 13.7609], [13.1795, 0.2757, 13.7414], [10.5174, 3.0067, 15.6915], [1.9013, -0.1266, 15.6897], [5.7058, -3.5337, 11.9562], [6.7513, -0.299, 11.9458], [9.3554, -3.0041, 13.8699], [18.1676, 0.2895, 13.7465], [5.5038, -3.5027, 15.7043], [6.9268, -0.2439, 15.6727], [13.1091, -4.3974, 11.9454], [14.3285, -1.1417, 11.9375], [11.8863, -2.1014, 13.7355], [10.604, -5.3658, 13.7633], [13.0659, -4.3253, 15.3398], [14.4057, -1.1457, 15.405], [8.1319, 2.1045, 11.9433], [9.3387, 5.3624, 11.9536], [6.8684, 4.4086, 13.792], [5.6097, 1.1497, 13.7964], [8.0442, 2.1266, 15.4093], [9.4221, 5.393, 15.4029], [13.1145, 2.1009, 11.9468], [4.3383, -1.1496, 11.9492], [11.8402, 4.4273, 13.8428], [10.5918, 1.1427, 13.823], [13.0159, 2.0952, 15.4175], [4.4111, -1.0957, 15.4305], [8.1277, -4.3859, 11.9654], [9.3261, -1.1716, 11.9599], [6.8735, -2.1179, 13.817], [15.5901, 1.1566, 13.8139], [7.9347, -4.3806, 15.4042], [9.4184, -1.051, 15.3765]]}}}, {"form": 2, "energy, eV": {"r²SCAN": 0.62, "PBEsol": 0.71, "RPBE": 0.6}, "in r²SCAN": {"parts": [{"part": "Si vacancy", "site's depth under the top": 0.0}], "other atoms far off any site, with that distance": [["Si", 1.69]]}}, {"form": 3, "energy, eV": {"r²SCAN": 0.82, "PBEsol": 0.86, "RPBE": 0.74}, "in r²SCAN": {"parts": [{"part": "Si vacancy", "site's depth under the top": 0.0}], "other atoms far off any site, with that distance": [["Si", 1.82]]}}], "hops, with energies likewise": [{"hop": 1, "from form": 2, "to form": 1, "moves": ["Si goes 1.69 Å, from off the sites to Si's site"], "saddle, eV": {"r²SCAN": 0.62, "PBEsol": 0.69, "RPBE": 0.6}}, {"hop": 2, "from form": 1, "to form": 3, "moves": ["Si goes 1.84 Å, from Si's site to off the sites"], "saddle, eV": {"r²SCAN": 0.84, "PBEsol": 0.82, "RPBE": 0.75}}, {"hop": 3, "from form": 1, "to form": 1, "moves": ["Si goes 3.32 Å, from Si's site to Si's site"], "saddle, eV": {"r²SCAN": 1.1, "PBEsol": 1.14, "RPBE": 1.0}, "r²SCAN Vineyard prefactor from form 1, THz": 42.0}, {"hop": 4, "from form": 3, "to form": 1, "moves": ["Si goes 4.05 Å, from off the sites to Si's site"], "saddle, eV": {"r²SCAN": 2.39, "PBEsol": 2.36, "RPBE": 2.19}, "r²SCAN Vineyard prefactor from form 1, THz": 35.0}, {"hop": 5, "from form": 1, "to form": 2, "moves": ["Si goes 4.05 Å, from Si's site to off the sites"], "saddle, eV": {"r²SCAN": 2.38, "PBEsol": 2.52, "RPBE": 2.22}, "r²SCAN Vineyard prefactor from form 1, THz": 32.0}], "directions": {"along [001]": {"the hops in one period of r²SCAN's route, each in some orientation and sense": [5, 1, 3], "limiting hop": {"r²SCAN": 5, "PBEsol": 4, "RPBE": 4}, "migration barrier, eV": {"r²SCAN": 2.38, "PBEsol": 2.36, "RPBE": 2.19, "spread": "0.18 eV, or 8% of their mean size"}, "activation energy, with its formation, eV": {"r²SCAN": 3.7, "PBEsol": 3.73, "RPBE": 3.49, "spread": "0.24 eV, or 7% of their mean size"}, "rates": {"r²SCAN unstable mode, i THz": 3.6, "r²SCAN Vineyard prefactor from form 1, in the fixed cell, THz": 32.0, "prefactor in a method with another limiting hop or lowest form, from r²SCAN's vibrations of those, as used, THz": {"PBEsol": 35.0, "RPBE": 35.0}, "log10 of the passages over one such saddle each way, per second, over the number of defects in the lowest form": {"100 °C": {"r²SCAN": -18.6, "PBEsol": -18.3, "RPBE": -16.0, "spread": 2.6}, "300 °C": {"r²SCAN": -7.4, "PBEsol": -7.2, "RPBE": -5.7, "spread": 1.7}, "400 °C": {"r²SCAN": -4.3, "PBEsol": -4.1, "RPBE": -2.9, "spread": 1.4}}}, "log10 of the defect's own diffusion coefficient at 300 °C, in cm²/s": {"r²SCAN": -21.7, "PBEsol": -21.8, "RPBE": -20.1}, "log10 of δD, in cm³/s": {"100 °C": {"r²SCAN": -58.5, "PBEsol": -59.1, "RPBE": -55.6, "spread": 3.5}, "300 °C": {"r²SCAN": -41.0, "PBEsol": -41.5, "RPBE": -39.2, "spread": 2.3}, "400 °C": {"r²SCAN": -36.2, "PBEsol": -36.6, "RPBE": -34.6, "spread": 2.0}}, "limiting saddle, in r²SCAN": {"moving atoms": [{"element": "Si", "off the straight line": 0.51, "neighbours": {"Ti": "1 at 2.40, 1 at 2.43", "Si": "1 at 2.46"}, "Bader charge": -0.65}], "structure": {"elements, in order": "Si24Ti24Si23Ti24", "positions": [[14.2464, -2.967, 6.5], [3.2169, 0.2862, 6.5], [10.7012, -3.5393, 8.3157], [11.7516, -0.2862, 8.3157], [14.2464, -2.967, 10.1314], [3.2169, 0.2862, 10.1314], [9.2569, 3.5393, 6.5], [8.2065, 0.2862, 6.5], [5.7117, 2.967, 8.3157], [16.7412, -0.2862, 8.3157], [9.2569, 3.5393, 10.1314], [8.2065, 0.2862, 10.1314], [14.2464, 3.5393, 6.5], [13.196, 0.2862, 6.5], [10.7012, 2.967, 8.3157], [1.7726, -0.2862, 8.3157], [14.2464, 3.5393, 10.1314], [13.196, 0.2862, 10.1314], [9.2569, -2.967, 6.5], [18.1855, 0.2862, 6.5], [5.7117, -3.5393, 8.3157], [6.7621, -0.2862, 8.3157], [9.2569, -2.967, 10.1314], [18.1855, 0.2862, 10.1314], [11.8336, -2.1087, 6.5], [10.6193, -5.3618, 6.5], [13.1141, -4.3977, 8.3157], [14.3284, -1.1445, 8.3157], [11.8336, -2.1087, 10.1314], [10.6193, -5.3618, 10.1314], [6.8441, 4.3976, 6.5], [5.6298, 1.1445, 6.5], [8.1245, 2.1086, 8.3157], [9.3388, 5.3618, 8.3157], [6.8441, 4.3976, 10.1314], [5.6298, 1.1445, 10.1314], [11.8336, 4.3976, 6.5], [10.6193, 1.1445, 6.5], [13.1141, 2.1086, 8.3157], [4.3493, -1.1445, 8.3157], [11.8336, 4.3976, 10.1314], [10.6193, 1.1445, 10.1314], [6.8441, -2.1087, 6.5], [15.6088, 1.1445, 6.5], [8.1245, -4.3977, 8.3157], [9.3388, -1.1445, 8.3157], [6.8441, -2.1087, 10.1314], [15.6088, 1.1445, 10.1314], [10.7019, -3.5625, 11.947], [11.745, -0.3057, 11.9202], [14.3033, -2.956, 13.711], [3.2337, 0.2771, 13.7471], [11.9622, -0.4112, 15.6654], [5.7352, 2.9648, 11.9331], [16.7818, -0.2539, 11.9989], [9.2631, 3.4767, 13.7299], [8.1792, 0.2696, 13.7074], [5.5984, 3.0884, 15.6657], [18.4582, 0.5341, 16.4681], [10.7025, 2.9662, 11.9437], [1.7653, -0.2743, 11.9633], [14.2109, 3.538, 13.7418], [13.1582, 0.2603, 13.7005], [10.5283, 2.8419, 15.6582], [1.9772, -0.1394, 15.7156], [5.7003, -3.5468, 11.9477], [6.7422, -0.2813, 11.927], [9.3918, -2.9597, 13.8014], [18.0658, 0.3106, 14.0493], [5.3589, -3.605, 15.734], [6.9519, -0.306, 15.6665], [13.1264, -4.4009, 11.9508], [14.3575, -1.1361, 11.9277], [11.8993, -2.1196, 13.711], [10.6121, -5.361, 13.8376], [13.1031, -4.3258, 15.3513], [14.4285, -1.0883, 15.3397], [8.1241, 2.1042, 11.9315], [9.3245, 5.394, 12.0354], [6.8736, 4.4013, 13.7625], [5.6327, 1.1602, 13.82], [8.0288, 2.0914, 15.3998], [9.6358, 5.2256, 15.4157], [13.1065, 2.1006, 11.9303], [4.3388, -1.152, 11.9348], [11.8417, 4.4112, 13.8164], [10.5948, 1.092, 13.7641], [12.9784, 2.0449, 15.3905], [4.4373, -1.134, 15.4308], [8.1425, -4.4089, 12.016], [9.3337, -1.1578, 11.9231], [6.822, -2.0677, 13.7289], [15.5443, 1.1747, 13.771], [7.8034, -3.8981, 15.3913], [9.4446, -1.0662, 15.3607]]}}}, "across [001]": {"the hops in one period of r²SCAN's route, each in some orientation and sense": [3, 3], "limiting hop": {"r²SCAN": 3, "PBEsol": 3, "RPBE": 3}, "migration barrier, eV": {"r²SCAN": 1.1, "PBEsol": 1.14, "RPBE": 1.0, "spread": "0.14 eV, or 13% of their mean size"}, "activation energy, with its formation, eV": {"r²SCAN": 2.43, "PBEsol": 2.51, "RPBE": 2.3, "spread": "0.22 eV, or 9% of their mean size"}, "rates": {"r²SCAN unstable mode, i THz": 2.3, "r²SCAN Vineyard prefactor from form 1, in the fixed cell, THz": 42.0, "log10 of the passages over one such saddle each way, per second, over the number of defects in the lowest form": {"100 °C": {"PBEsol": -1.8, "RPBE": 0.1}, "300 °C": {"r²SCAN": 3.9, "PBEsol": 3.6, "RPBE": 4.8, "spread": 1.2}, "400 °C": {"r²SCAN": 5.4, "PBEsol": 5.1, "RPBE": 6.1, "spread": 1.0}}}, "log10 of the defect's own diffusion coefficient at 300 °C, in cm²/s": {"r²SCAN": -11.1, "PBEsol": -11.4, "RPBE": -10.1}, "log10 of δD, in cm³/s": {"100 °C": {"r²SCAN": -41.8, "PBEsol": -42.9, "RPBE": -40.0, "spread": 2.9}, "300 °C": {"r²SCAN": -30.4, "PBEsol": -31.1, "RPBE": -29.2, "spread": 1.9}, "400 °C": {"r²SCAN": -27.2, "PBEsol": -27.8, "RPBE": -26.2, "spread": 1.6}}, "limiting saddle, in r²SCAN": {"moving atoms": [{"element": "Si", "off the straight line": 0.79, "neighbours": {"Ti": "2 at 2.51, 1 at 2.59, 1 at 2.86"}}], "structure": {"elements, in order": "Si24Ti24Si23Ti24", "positions": [[14.2464, -2.967, 6.5], [3.2169, 0.2862, 6.5], [10.7012, -3.5393, 8.3157], [11.7516, -0.2862, 8.3157], [14.2464, -2.967, 10.1314], [3.2169, 0.2862, 10.1314], [9.2569, 3.5393, 6.5], [8.2065, 0.2862, 6.5], [5.7117, 2.967, 8.3157], [16.7412, -0.2862, 8.3157], [9.2569, 3.5393, 10.1314], [8.2065, 0.2862, 10.1314], [14.2464, 3.5393, 6.5], [13.196, 0.2862, 6.5], [10.7012, 2.967, 8.3157], [1.7726, -0.2862, 8.3157], [14.2464, 3.5393, 10.1314], [13.196, 0.2862, 10.1314], [9.2569, -2.967, 6.5], [18.1855, 0.2862, 6.5], [5.7117, -3.5393, 8.3157], [6.7621, -0.2862, 8.3157], [9.2569, -2.967, 10.1314], [18.1855, 0.2862, 10.1314], [11.8336, -2.1087, 6.5], [10.6193, -5.3618, 6.5], [13.1141, -4.3977, 8.3157], [14.3284, -1.1445, 8.3157], [11.8336, -2.1087, 10.1314], [10.6193, -5.3618, 10.1314], [6.8441, 4.3976, 6.5], [5.6298, 1.1445, 6.5], [8.1245, 2.1086, 8.3157], [9.3388, 5.3618, 8.3157], [6.8441, 4.3976, 10.1314], [5.6298, 1.1445, 10.1314], [11.8336, 4.3976, 6.5], [10.6193, 1.1445, 6.5], [13.1141, 2.1086, 8.3157], [4.3493, -1.1445, 8.3157], [11.8336, 4.3976, 10.1314], [10.6193, 1.1445, 10.1314], [6.8441, -2.1087, 6.5], [15.6088, 1.1445, 6.5], [8.1245, -4.3977, 8.3157], [9.3388, -1.1445, 8.3157], [6.8441, -2.1087, 10.1314], [15.6088, 1.1445, 10.1314], [10.6874, -3.5509, 11.9582], [11.7572, -0.2702, 11.9439], [14.3191, -3.0062, 13.7152], [3.2169, 0.3305, 13.7748], [11.7068, -2.2952, 16.2074], [5.7366, 2.958, 11.9311], [16.7334, -0.2795, 11.9518], [9.2731, 3.5399, 13.7482], [8.2066, 0.2419, 13.736], [5.6195, 2.9993, 15.6637], [16.8695, -0.2873, 15.6893], [10.7138, 2.9882, 11.9496], [1.7753, -0.2787, 11.9646], [14.2644, 3.5507, 13.7324], [13.1041, 0.2529, 13.8364], [10.5273, 2.9476, 15.6889], [1.9288, -0.1336, 15.7026], [5.7143, -3.5473, 11.9475], [6.7614, -0.2978, 11.9454], [9.3175, -3.0079, 13.8216], [18.1475, 0.2828, 13.7651], [5.5242, -3.5113, 15.6825], [6.9863, -0.3032, 15.6747], [13.1134, -4.4007, 11.9402], [14.3213, -1.1409, 11.9572], [11.8889, -2.1156, 13.7036], [10.583, -5.3674, 13.7827], [13.1015, -4.2587, 15.5044], [14.2649, -1.2567, 15.4557], [8.1408, 2.0982, 11.955], [9.3372, 5.3673, 11.9562], [6.8679, 4.4089, 13.7914], [5.6522, 1.1385, 13.793], [8.0796, 2.0847, 15.4096], [9.4201, 5.3778, 15.4172], [13.123, 2.0922, 11.9538], [4.3458, -1.1415, 11.9527], [11.8611, 4.4321, 13.8473], [10.5806, 1.1838, 13.7263], [13.0188, 2.184, 15.3709], [4.44, -1.1101, 15.4183], [8.127, -4.3998, 11.9535], [9.3407, -1.1718, 11.9434], [6.8656, -2.128, 13.7945], [15.5635, 1.1329, 13.8196], [7.9818, -4.3776, 15.4236], [9.5737, -1.0898, 15.3675]]}}}}, "for reference, copper's vacancy on (111), calculated alike": {"migration barrier, eV": {"r²SCAN": 0.74, "PBEsol": 0.75, "RPBE": 0.63}, "activation energy, with its formation, eV": {"r²SCAN": 1.61, "PBEsol": 1.68, "RPBE": 1.35}}, "doubts": ["Some of these results are doubtful; see the notes after them."], "notes_on_the_results": {"doubts": ["The search found other magnetic states, lower by up to 0.17 eV in r²SCAN and 0.02 eV in RPBE. Their energies are used, but their structures weren't relaxed again. r²SCAN tends to overstate metals' magnetism.", "In r²SCAN the Si adatom on (010) forms for under 0.15 eV, so in equilibrium this face wouldn't stay as it was cut."]}, "run_times": ["r²SCAN relaxation of the crystal, and its stresses in each functional, in the DFT code (8 atoms): 76 s on 16 vCPUs (AMD EPYC).", "r²SCAN relaxation of the clean face in the DFT code (24 atoms): 14 s on 16 vCPUs (AMD EPYC).", "r²SCAN relaxation, 6 runs (95 to 96 atoms): 9 to 18 s each on one H100.", "r²SCAN single point, with a search for lower electronic states, in the DFT code, 9 runs (95 to 96 atoms): 44 to 69 s each on one H100.", "PBEsol single point, with a search for lower electronic states, in the DFT code, 9 runs (95 to 96 atoms): 15 to 33 s each on one H100.", "RPBE single point, with a search for lower electronic states, in the DFT code, 9 runs (95 to 96 atoms): 17 to 50 s each on one H100.", "r²SCAN vibrations in the DFT code (96 atoms): 63 s on one H100.", "search for forms and paths on a learned potential, 2 runs (95 atoms): 828 to 1,075 s each on 16 vCPUs (AMD EPYC).", "r²SCAN single points on proposed structures in the DFT code, 5 runs (95 atoms): 9 to 31 s each on one H100.", "r²SCAN climbing-image elastic band in the DFT code, 9 runs (95 atoms): 22 to 49 s each on one H100.", "r²SCAN vibrations, for some of the atoms, in the DFT code, 12 runs (95 atoms): 124 to 162 s each on one H100."]}